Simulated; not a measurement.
{"formula": "BAs", "space_group": "F-43m", "property": "the optical frequencies, with the atoms that move in each", "method": {"name": "lattice dynamics at Γ, starting from the crystal as relaxed in revPBE+D3", "program": "our DFT code", "run_in": "revPBE+D3", "as_run": ["Our DFT code calculated the vibrations at Γ by perturbation theory in revPBE+D3, for the relaxed crystal."], "in_general": "The harmonic frequencies at the zone centre of the primitive cell are calculated in the ground state's own method and magnetic order, for a metal or an insulator. They leave out the longitudinal shift, anharmonicity and the rest of the zone, so they can't show that a crystal is stable. Against 15 or more crystals' measurements, r²SCAN's and HSE06's highest frequency was typically 2 or 3% off, more if soft. Our DFT code gives the force constants, or VASP the forces on displaced atoms, from which our own scripts take them. The scripts impose the crystal's symmetry and the acoustic sum rule, and find the modes."}, "notes": ["Our DFT code calculated the vibrations at Γ by perturbation theory in revPBE+D3, for the relaxed crystal."], "structure": {"cell": {"a": 4.743}, "sites": [["B", "4a", 0, 0, 0], ["As", "4c", 0.25, 0.25, 0.25]], "relaxed_in": "revPBE+D3", "starting_structure": "a measured one from the Crystallography Open Database"}, "values": {"lowest_optical_vibration_at_Γ_in_cm⁻¹": 710, "highest_vibration_at_Γ_without_the_longitudinal_shift_in_cm⁻¹": 710}, "notes_on_the_results": {"notes": ["Optical vibrations at Γ in cm⁻¹: 710 (×3). Its kinetic energy is 87% B and 13% As. In a polar crystal these are the transverse frequencies.", "Each element's frequency in cm⁻¹, if one of its atoms moved in every primitive cell, all in step, with the other atoms held, as a root mean square over sites and directions: B 664 and As 252. That leaves out the forces between an atom and its own copies, the nearest 3.4 Å away, so an atom that moved alone could be far faster. The root mean square of all the frequencies at Γ, with the three acoustic ones as zero, is 502 cm⁻¹."]}, "run_times": {"this_calculation": ["Our DFT code, revPBE+D3 DFPT Γ-point phonons with their ground state (2 atoms, 7×7×7 k-mesh): 5 s on 4 vCPUs (Intel Xeon)."]}}